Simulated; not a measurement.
{"formula": "KNbF6", "space_group": "P4_2/mcm", "property": "elastic stiffness", "method": {"name": "r²SCAN, from the stresses under strains of about 1% with the atoms relaxed, at 0 K", "program": "dft", "known_error": "In our tests of r²SCAN on semiconductors and insulators without moments, the bulk modulus was typically 6% from the measured one (167 crystals), and the shear modulus 4%, mostly too high (57)."}, "notes": ["The constants are the independent ones, in Voigt's notation, with x along a and y in the plane of a and b.", "The first three moduli are a polycrystal's, as Hill's means of Reuss's and Voigt's bounds, and they give the sound speeds and the Debye temperature. The hydrostatic bulk modulus is a single crystal's, in the limit of zero pressure. The minimum conductivity is Cahill's estimate of what vibrations alone would carry in the same solid fully disordered, at high temperature, and isn't the crystal's.", "An elastically stable crystal can still have unstable vibrations.", "The remaining notes are on the crystal's structure and ground state.", "The gap of a halide in r²SCAN is typically 25 to 35% too narrow, by our tests."], "caution": "Some of these results are doubtful; see the notes after them.", "values": {"bulk_modulus_GPa": 22.0, "shear_modulus_GPa": 3.7, "young_modulus_GPa": 10.6, "poisson_ratio": 0.42, "elastically_stable": true, "elastic_constants_GPa": {"C11": 31.2, "C12": 21.2, "C13": 16.3, "C33": 29.2, "C44": 1.2, "C66": 9.9}, "density_g_per_cm3": 3.05, "hydrostatic_bulk_modulus_GPa": 21.8, "bulk_modulus_bounds_GPa": [21.8, 22.1], "shear_modulus_bounds_GPa": [2.5, 5.0], "universal_anisotropy_index": 5.2, "bulk_over_shear_modulus": 5.91, "young_moduli_along_x_y_z_GPa": [15.5, 15.5, 19.1], "linear_compressibilities_along_x_y_z_per_TPa": [12.9, 12.9, 19.8], "longitudinal_sound_speed_km_per_s": 2.97, "transverse_sound_speed_km_per_s": 1.1, "mean_sound_speed_km_per_s": 1.25, "debye_temperature_K": 146, "minimum_lattice_thermal_conductivity_W_per_m_K": 0.44}, "structure": {"cell": {"a": 5.262, "c": 9.673}, "sites": [["K", "2b", 0, 0, 0.25], ["Nb", "2c", 0.5, 0.5, 0], ["F", "4i", 0.2429, 0.2429, 0], ["F", "8o", 0.3181, 0.3181, 0.362]], "relaxed_in": "r²SCAN", "starting_structure": "a calculated one from the Materials Project"}, "ground_state": {"method": "r²SCAN", "program": "dft", "energy_above_hull_meV_per_atom": 0, "magnetic_order": "none"}, "notes_on_the_results": {"notes": ["The crystal is so anisotropic that its polycrystal's shear modulus, and what follows from that, is only a rough guide.", "The remaining notes are on the crystal's structure and ground state.", "The crystal's relaxation began in space group P-4c2 with 16 atoms in the primitive cell, and ended within 0.03 Å of the higher symmetry of space group P4_2/mcm."]}, "run_times": {"this_property": ["r²SCAN relaxation in a fixed cell for the elastic constants, 4 runs (16 atoms, 64 k-points): from 9 s (3 steps) to 13 s (5 steps) on 16 vCPUs (AMD EPYC), summing to 44 s.", "r²SCAN relaxation in a fixed cell for the elastic constants (16 atoms, 64 k-points, 1 step): 15 s on 4 vCPUs (AMD EPYC).", "Together these used 13 vCPU-minutes."]}}